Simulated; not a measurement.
{"formula": "Cu2ZrSe2S", "space_group": "C2/m", "property": "effective masses", "method": {"name": "r²SCAN without spin–orbit coupling or phonons, as the bare bands' conductivity masses, averaged over each edge's carriers at 300 K", "program": "The DFT code and BoltzTraP2 26.3.1"}, "notes": ["A carrier's mass is the harmonic mean over directions.", "The distance to the next band is the least at one k-point, among the states within 0.1 eV of the edge.", "Coordinates of k are in the reciprocal axes of the conventional cell.", "The remaining notes are on the crystal's structure and ground state.", "r²SCAN puts Cu's and Ag's filled d levels too high, so such a compound's gap is typically 0.6 to 1.1 eV too narrow, and can close."], "caution": "Some of these results are doubtful; see the notes after them.", "values": {"electron_mass_mₑ": 0.78, "electron_masses_by_direction_mₑ": {"along b": 0.39, "at 20° from the normal to the bc plane": 1.1, "at 20° from c": 2.9}, "electron_density_of_states_mass_mₑ": 1.1, "effective_density_of_conduction_states_at_300_K_per_cm3": 2.8e+19, "conduction_bottom_at": "zone-boundary point k = (0, 0, 0.5)", "distance_to_the_next_conduction_band_eV": 0.61, "hole_mass_mₑ": 1.1, "hole_masses_by_direction_mₑ": {"along b": 0.45, "at 18° from [101]": 2.0, "at 33° from c": 12}, "hole_density_of_states_mass_mₑ": 1.9, "effective_density_of_valence_states_at_300_K_per_cm3": 6.4e+19, "valence_top_at": "zone-boundary point k = (1, 0, 0)", "distance_to_the_next_valence_band_eV": 0.05}, "structure": {"cell": {"a": 18.83, "b": 3.823, "c": 6.711, "beta": 95.68}, "sites": [["Cu", "4i", 0.0449, 0, 0.1607], ["Cu", "4i", 0.293, 0, 0.5378], ["Zr", "4i", 0.3465, 0, 0.9504], ["Se", "4i", 0.0867, 0, 0.8302], ["Se", "4i", 0.4175, 0, 0.6396], ["S", "4i", 0.2434, 0, 0.2198]], "relaxed_in": "r²SCAN", "starting_structure": "a calculated one from the Open Quantum Materials Database"}, "ground_state": {"method": "r²SCAN", "program": "dft", "energy_above_hull_meV_per_atom": 17, "magnetic_order": "none"}, "notes_on_the_results": {"notes": ["The gap of these bands, 0.40 eV, is well under HSE06's with spin–orbit coupling, 1.01, so their edges may be other states than the real ones, or have other shapes.", "The remaining notes are on the crystal's structure and ground state.", "The crystal lies 17 meV per atom above another structure of this formula, one from OQMD in space group C2/m too but with its atoms arranged differently."], "on_the_method": {"known_error": "These bands' gap is far from HSE06's, which our tests don't cover, and a light band's mass can then be off by a factor of two or more."}}, "run_times": {"this_property": ["r²SCAN single point with band energies, 6 runs (12 atoms, 135 k-points): from 11 s (bands at 64 k-points) to 19 s (bands at 320 k-points) on 16 vCPUs (AMD EPYC), summing to 90 s.", "BoltzTraP2, band interpolation and Boltzmann transport (12 atoms, 7 bands, 573 irreducible k-points): 38 s on 4 vCPUs (AMD EPYC).", "Together these used 27 vCPU-minutes."]}}